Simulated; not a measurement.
{"formula": "LiTaO3", "space_group": "C2/m", "property": "band gap under pressure", "method": {"name": "r²SCAN, from cells of slightly less and more volume with the shape and atoms relaxed, at 0 K", "program": "dft", "known_error": "In our tests of r²SCAN on nine mostly stiff crystals without moments, the gap's dE/d ln V was on average 1.0 eV from the measured one and its dE/dP 7 meV per GPa, though a soft crystal's error per GPa can be many times that."}, "notes": ["The slopes leave out spin–orbit coupling, which can change them.", "The remaining notes are on the crystal's structure and ground state.", "In a wide-gap oxide of Ti, V, Nb, Ta, Mo or W, the gap in r²SCAN is typically 0 to 15% below the measured edge of absorption, by our tests."], "caution": "Some of these results are doubtful; see the notes after them.", "values": {"gap_slope_with_pressure_meV_per_GPa": 6.2, "gap_slope_with_log_volume_eV": -0.41, "least_direct_gap_slope_with_log_volume_eV": -0.63, "hydrostatic_bulk_modulus_GPa": 67.2}, "measured": ["Measured on LiTaO3 (R3c): bulk modulus 124.6 GPa (single crystal, 298 K, constant E, Reuss value from measured single-crystal elastic constants).", "Measured on LiTaO3 (trigonal, R3c): bulk modulus 126.36 GPa (298 K, adiabatic, Hill average of single-crystal elastic constants)."], "structure": {"cell": {"a": 9.32, "b": 8.351, "c": 6.159, "beta": 91.54}, "sites": [["Li", "4g", 0, 0.1858, 0], ["Li", "4i", 0.1849, 0, 0.6753], ["Ta", "4h", 0, 0.3051, 0.5], ["Ta", "4i", 0.2581, 0, 0.2266], ["O", "4i", 0.1547, 0, 0.9716], ["O", "4i", 0.3687, 0, 0.5572], ["O", "8j", 0.1, 0.3291, 0.7911], ["O", "8j", 0.1286, 0.1555, 0.3816]], "relaxed_in": "r²SCAN", "starting_structure": "a guess, made by putting other elements into another crystal's structure, and relaxing or resizing it with learned potentials"}, "ground_state": {"method": "r²SCAN", "program": "dft", "energy_above_hull_meV_per_atom": 62, "band_gap_eV": 4.13, "band_gap_with_spin_orbit_eV": 4.1, "magnetic_order": "none"}, "notes_on_the_results": {"notes": ["With 2% less and more volume (steps of 0.02 in ln V), and the shape and atoms relaxed, the pressure changes by +1.43 and −1.26 GPa, which is a bulk modulus of 67.2 GPa. Each 1% of volume changes a by 0.18%, b by 0.06% and c by 0.75%, and the angles too.", "The r²SCAN gap changes by +7 meV when squeezed and by −9 meV when stretched, so dE/d ln V is −0.41 eV and dE/dP is 6.2 meV per GPa.", "The least direct gap changes by +13 meV when squeezed and by −13 meV when stretched, so its dE/d ln V is −0.63 eV and its dE/dP is 9.4 meV per GPa.", "A small strain leads to a lower energy, so the structure may be unstable, and these results are for it with its symmetry kept.", "A slope of under 1 eV in the volume is within the method's error, so even its sign is unsure.", "The remaining notes are on the crystal's structure and ground state.", "The crystal lies 62 meV per atom above another structure of this formula, a measured one (COD 2101846) in space group R3c."]}, "run_times": {"this_property": ["r²SCAN relaxation in a fixed cell, 7 runs (20 atoms, 144 k-points): from 10 s (2 steps) to 46 s (6 steps) on 16 vCPUs, summing to 2.3 min.", "r²SCAN single point with band energies, 3 runs (20 atoms, 36 k-points, bands at 44 k-points): 4 to 13 s each on 16 vCPUs, summing to 23 s.", "Together these used 43 vCPU-minutes."]}}